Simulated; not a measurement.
{"property": "binding of a point defect to a dislocation", "host": "Si", "host_structure": "diamond-cubic", "dislocation": "Frank partial of vacancy type", "burgers_vector": "1/3⟨111⟩, 3.14 Å long", "line": "⟨110⟩", "fault_plane": "{111}", "form": "5/7 ring, with every atom fourfold (rings as seen along the line), which in r²SCAN lies 0.07 eV/Å above the lowest form found", "defect": "Ga in place of Si", "series": ["Substitutes for Si, and its vacancy, at the Frank partial of vacancy type in Si, by defect", "Ga in place of Si at the dislocations of Si, by dislocation", "Substitutional Ga at the Frank partial of vacancy type in diamond-cubic elements, by host"], "definition": "The defect's energy in the perfect crystal less that at its best place found at the core, each over the same cell without it, so that a positive value means attraction. The defect is defined by the atoms added and removed, and may take any shape. The main value has the Fermi level at the middle of each method's own gap, and on each side the charge that HSE06 makes stable there, among those found. The cores' own bands keep their filling.", "cell": "A periodic cell of 616 atoms, 15.4 Å long along the line, has two straight dislocations of opposite sign, joined by a ribbon of intrinsic stacking fault. Each lies 16 Å from the nearest other, and the cell was strained to cancel its mean stress, except along the line. One dislocation takes the defect.", "method": "Plane-wave PAW DFT in our DFT code, at 0 K, with no vibrations or spin–orbit coupling. Every run has a cutoff of 330 eV (the middle of its fade, and below the program's default for many elements) and Gaussian smearing of 0.01 eV. r²SCAN relaxed the structures, at its own lattice. The values in HSE06 and a dielectric-dependent r²SCAN hybrid (8.5% exact exchange, which is 1/ε∞ in r²SCAN) are single points on those. Each supercell's energy follows our DFT code's search for lower electronic states, magnetic ones included. The reference is a perfect supercell of 576 atoms with the same length along the line. Forces are under 0.02 eV/Å, at the k-point (¼, ¼, ¼). Charged cells have Kumagai and Oba's correction, with r²SCAN's static permittivity (a mean of 11.7), and the two cells are aligned by the potential at the atoms farthest from the cores. A charge counts only where our own test finds its carriers bound to the defect, and not spread through the cell or along a core. A carrier that only a hybrid's own relaxation would trap is missed.", "search": "At the core the learned potential PET-MAD made 65 relaxations, from unlike sites and from random leaps. At each charge of the main search another learned potential relaxed 45 starts. DFT relaxed 16 structures: the lowest of those and some sites picked for their strain or bonding, and at other charges its own lowest and some with a bond opened. The perfect crystal was searched likewise, with 3 in DFT.", "known_errors": "This kind of calculation missed its small check against measurements. In Si, r²SCAN binds neutral O 44% and neutral B 90% more strongly than measured, and neutral Au 53% more weakly, though measurements average over sites. A weaker check of sites, mostly against images of nitride alloys, passed with 9 of 10: in eight cases in GaN, AlN and diamond (four from one experiment) r²SCAN puts the solute on the observed side of the core, as its size alone would, and in GaN it picks the dislocation that gathers more Al, but not the one that gathers more Mg. Binding energies in other hosts, and the charge levels, are unchecked. In 15 repeats, a cell with 1.8 times the atoms changed r²SCAN's binding by 0.025 eV (3%) on average, and by up to 0.08 eV (20%) for a charged dopant in GaAs. In 5, a longer line changed it by 0.016 eV (1%) on average. In 29 random cases, two searches from different seeds, one twice as wide and neither with exchanges of atoms, gave main values within 0.05 eV in 25. For a vacancy and an interstitial in SiC they differed by 0.6 and 0.7 eV (19 and 66%). In 6 cases the energy at some charge differed by over 0.1 eV, so the other charges and the levels are less sure. On 67 bindings in 14 semiconductors, r²SCAN in VASP differed by 0.024 eV (2%) on average, and at most by 0.18 eV (43%), for Cu in InP. That leaves out five in which VASP ended in another spin state, and those in which it gave no value. In 58 tests of r²SCAN, PBEsol and RPBE on small cells, these settings gave forces within 0.5% of those at 600 eV with the default cores.", "charge": {"at_the_core": -1, "in_the_perfect_crystal": -1}, "binding_energy_eV": {"r²SCAN": 0.48, "HSE06": 0.53, "dielectric-dependent r²SCAN hybrid": 0.5}, "agreement": "All find attraction. They span 0.05 eV, or 10% of their mean size.", "by_charge": {"+3": {"r²SCAN at the core": "leaves holes in a band", "r²SCAN in the perfect crystal": "not calculated"}, "+1": {"r²SCAN at the core": "4 Si at 2.44–2.62 Å, 0.0 μB", "r²SCAN in the perfect crystal": "leaves holes in a band"}, "0": {"r²SCAN at the core": "4 Si at 2.46–2.52 Å, 1.0 μB", "r²SCAN in the perfect crystal": "leaves holes in a band"}, "−1": {"r²SCAN at the core": "4 Si at 2.42–2.57 Å, 0.0 μB", "r²SCAN in the perfect crystal": "4 Si at 2.38 Å, 0.0 μB", "binding_eV": {"r²SCAN": 0.48, "HSE06": 0.53}}}, "charge_levels": {"about": "Transitions between the charges that count, in eV above the perfect crystal's valence edge, so with no shallow, hydrogen-like ones. HSE06 has only the charges that r²SCAN makes stable in or near its gap, at the core or in the crystal. The core's are given only within the window in which the clean core stays neutral, as judged by the clean array's bands and by opening a bond to trap two carriers.", "r²SCAN": {"crystal's_gap": 0.77, "in_the_perfect_crystal": "none found", "window": [0.15, 0.54], "at_the_core": {"+1/0": 0.25, "0/−1": 0.37}, "binding_eV_with_the_Fermi_level_at_the_window's_ends": [0.8, 0.48]}, "HSE06": {"crystal's_gap": 1.15, "in_the_perfect_crystal": "none found", "window": [0.17, 0.92], "at_the_core": {"+1/0": 0.49, "0/−1": 0.56}, "binding_eV_with_the_Fermi_level_at_the_window's_ends": [1.25, 0.53]}}, "by_place": {"about": "r²SCAN's binding at each unlike place that it relaxed, with the charge −1 there and in the perfect crystal.", "columns": ["x from the core's middle (Å)", "y", "the clean site's volume (% over the crystal's)", "nearest atoms", "binding (eV)"], "rows": [[2.6, 2.6, 9.8, "4 Si at 2.42–2.57 Å", 0.48], [2.7, 0.1, 4.9, "4 Si at 2.42–2.56 Å", 0.45], [1.8, -1.0, 5.8, "4 Si at 2.41–2.49 Å", 0.39], [-0.2, -0.1, -3.4, "4 Si at 2.36–2.44 Å", 0.12], [-7.3, 10.8, 0.2, "4 Si at 2.36–2.40 Å", -0.01, "between the dislocations"], [-3.1, 0.9, -10.0, "4 Si at 2.30–2.34 Å", -0.5]]}, "structures_in_r²SCAN": {"about": "Of the main states. Atoms are given in Å from the guest, with z along the line, and at the core y normal to {111}. The crystal's nearest neighbours are 2.36 Å apart. A Löwdin charge depends on its basis, and suits only a comparison of the two places.", "clean_core": {"period_ang": 3.85, "in_7.70_ang_of_line": {"rings_of_3_4_5_or_7_atoms": {"5": 4, "7": 6}, "atoms_without_their_four_usual_neighbours": {}}, "shortest_and_longest_bonds_ang": {"Si–Si": [2.26, 2.56]}, "least_and_greatest_bond_angle_deg": [85, 134]}, "at_the_core": {"ang_from_the_core's_middle": 3.7, "side": "away from the extra half-plane (stretched)", "clean_site's_Voronoi_volume_percent_over_the_crystal's": 9.8, "clean_site's_neighbours": {"Si": 4}, "electron's_potential_energy_at_the_clean_site_over_the_far_atoms'_eV": -0.42, "nearest_atoms": "4 Si at 2.42–2.57 Å", "ang_off_its_site": 0.03, "host_atoms_that_moved_over_0.3_bonds": 0, "Lowdin_charge_e": -0.22, "moment_added_to_the_cell_muB": 0.0, "charge_correction_eV": 0.06, "atoms": ["Ga 0.00 0.00 0.00", "Si -1.00 1.11 -1.90", "Si 2.30 0.77 0.00", "Si -1.01 1.11 1.97", "Si 0.12 -2.55 -0.30", "Si -3.29 0.81 -1.66", "Si -0.01 0.04 3.85", "Si -0.01 0.04 -3.85", "Si 3.44 -0.06 1.89", "Si 2.33 3.18 0.03", "Si 3.44 -0.06 -1.94", "Si -0.88 -3.56 1.56", "Si -3.49 -1.48 -1.33", "Si -2.91 -2.74 0.65", "Si -3.29 0.81 2.23", "Si 2.35 -3.33 -0.19", "Si -0.99 3.51 -1.85", "Si -0.99 3.51 2.03"]}, "in_the_perfect_crystal": {"nearest_atoms": "4 Si at 2.38 Å", "ang_off_its_site": 0.0, "host_atoms_that_moved_over_0.3_bonds": 0, "Lowdin_charge_e": -0.26, "moment_added_to_the_cell_muB": 0.0, "charge_correction_eV": 0.07, "atoms": ["Ga 0.00 0.00 0.00", "Si 1.12 -0.79 1.94", "Si 1.12 -0.79 -1.94", "Si 0.00 2.38 0.00", "Si -2.24 -0.79 0.00", "Si 0.01 -0.01 3.85", "Si 0.01 -0.01 -3.85", "Si 3.33 -0.01 1.94", "Si 1.12 -3.14 1.94", "Si 2.21 3.16 0.00", "Si -2.24 -3.14 0.00", "Si 1.12 -3.14 -1.94", "Si -3.35 -0.01 1.91", "Si -1.11 3.16 1.91", "Si 3.33 -0.01 -1.94", "Si -3.35 -0.01 -1.92", "Si -1.11 3.16 -1.92"]}}, "run_times": ["r²SCAN relaxation of the host alone in the dipole's cell, with a search for lower electronic states, in our DFT code (616 atoms): 462 s on 32 vCPUs (AMD EPYC).", "a search of a defect's sites and shapes, with the learned potential PET-MAD, 2 runs (576 to 616 atoms): 166 to 262 s each on 16 vCPUs (AMD EPYC, Intel Xeon).", "r²SCAN relaxation of the defect in the dipole's cell, with a search for lower electronic states, in our DFT code, 16 runs (616 atoms): 29 to 66 s each on one H100.", "relaxations with a learned potential, and not DFT, 7 runs (576 to 616 atoms): 4 to 12 s each on one shared H100.", "r²SCAN relaxation of the host after the guest has left, in the dipole's cell, with a search for lower electronic states, in our DFT code (616 atoms): 29 s on one H100.", "HSE06 single point of the defect in the dipole's cell, with a search for lower electronic states, in our DFT code, 3 runs (616 atoms): 52 to 55 s each on one H100.", "HSE06 single point of the host alone in the dipole's cell, with a search for lower electronic states, in our DFT code (616 atoms): 51 s on one H200.", "r²SCAN relaxation of carriers that the clean core traps, in the dipole's cell, with a search for lower electronic states, in our DFT code, 2 runs (616 atoms): 401 to 707 s each on 32 vCPUs (AMD EPYC).", "dielectric-dependent r²SCAN hybrid single point of the defect in the dipole's cell, with a search for lower electronic states, in our DFT code (616 atoms): 70 s on one H100.", "dielectric-dependent r²SCAN hybrid single point of the host alone in the dipole's cell, with a search for lower electronic states, in our DFT code (616 atoms): 67 s on one H200.", "r²SCAN relaxation of the host alone in the perfect supercell, with a search for lower electronic states, in our DFT code (576 atoms): 321 s on 32 vCPUs (AMD EPYC).", "r²SCAN relaxation of the defect in the perfect supercell, with a search for lower electronic states, in our DFT code, 3 runs (576 atoms): 27 to 67 s each on one H100.", "HSE06 single point of the defect in the perfect supercell, with a search for lower electronic states, in our DFT code (576 atoms): 47 s on one H100.", "HSE06 single point of the host alone in the perfect supercell, with a search for lower electronic states, in our DFT code (576 atoms): 47 s on one H100.", "dielectric-dependent r²SCAN hybrid single point of the defect in the perfect supercell, with a search for lower electronic states, in our DFT code (576 atoms): 61 s on one H100.", "dielectric-dependent r²SCAN hybrid single point of the host alone in the perfect supercell, with a search for lower electronic states, in our DFT code (576 atoms): 56 s on one H200."]}